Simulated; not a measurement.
{"formula": "C30H16N4", "space_group": "P-1", "property": "Bader charges", "method": {"name": "r²SCAN+rVV10, with Bader's analysis of the density", "program": "our DFT code", "known_error": "In our tests on over 100 crystals, our DFT code's and VASP's mean charges of an element differed by 0.01 e in the median, and by about 0.3 e at most, in perchlorates, where our DFT code's match a calculation with all the electrons."}, "notes": ["Sites are numbered by element in the order of the structure's list, and are given only where an element's atoms differ by 0.05 e or more.", "A Bader charge is not an oxidation state: in a salt it's usually smaller, and in an alloy it also counts how the atoms share the space.", "Our own script averages the atoms' charges, and gives any maximum of the density on a bond between two like atoms of a non-metal or metalloid to those atoms."], "caution": "The crystal's structure or ground state is in some doubt; see the notes after the results.", "structure": {"cell": {"a": 7.006, "b": 7.806, "c": 9.16, "alpha": 79.97, "beta": 89.99, "gamma": 86.08}, "sites": [["C", "2i", 0.0064, 0.4442, 0.3613], ["C", "2i", 0.0448, 0.6679, 0.5173], ["C", "2i", 0.0536, 0.6169, 0.3742], ["C", "2i", 0.1072, 0.7329, 0.2503], ["C", "2i", 0.1199, 0.6889, 0.1069], ["C", "2i", 0.1517, 0.9047, 0.26], ["C", "2i", 0.3043, 0.0197, 0.7389], ["C", "2i", 0.3051, 0.0736, 0.8773], ["C", "2i", 0.3559, 0.1298, 0.6131], ["C", "2i", 0.3583, 0.2372, 0.8883], ["C", "2i", 0.4146, 0.3516, 0.7618], ["C", "2i", 0.4141, 0.2981, 0.6206], ["C", "2i", 0.4723, 0.5198, 0.7724], ["C", "2i", 0.471, 0.4168, 0.4922], ["C", "2i", 0.4707, 0.3697, 0.3487], ["H", "2i", 0.0112, 0.4042, 0.2536], ["H", "2i", 0.079, 0.7987, 0.5275], ["H", "2i", 0.2603, 0.8907, 0.7323], ["H", "2i", 0.2633, -0.0137, 0.9751], ["H", "2i", 0.3507, 0.0862, 0.5074], ["H", "2i", 0.3552, 0.2802, 0.9948], ["H", "2i", 0.4236, 0.2445, 0.3346], ["H", "2i", 0.4687, 0.5593, 0.8801], ["N", "2i", 0.1331, 0.6588, 0.9877], ["N", "2i", 0.1868, 0.0461, 0.2668]], "relaxed_in": "r²SCAN+rVV10", "starting_structure": "a measured one from the Crystallography Open Database"}, "values": {"mean_charges_e": {"C": 0.12, "H": 0.08, "N": -1.23}, "charges_of_unlike_sites_e": {"C1": 0.0, "C2": 0.0, "C3": 0.05, "C4": 0.21, "C5": 0.95, "C6": 0.94, "C7": -0.04, "C8": -0.03, "C9": -0.05, "C10": -0.04, "C11": -0.02, "C12": -0.02, "C13": -0.03, "C14": -0.02, "C15": -0.05, "H1": 0.13, "H2": 0.08, "H3": 0.07, "H4": 0.06, "H5": 0.07, "H6": 0.06, "H7": 0.08, "H8": 0.06}, "mean_basin_volumes_Å3": {"C": 10.0, "H": 6.3, "N": 22.5}}, "ground_state": {"method": "r²SCAN+rVV10", "program": "our DFT code", "energy_above_hull_meV_per_atom": 270, "magnetic_order": "none"}, "notes_on_the_results": {"notes": ["The remaining notes are on the crystal's structure and ground state.", "In our tests on crystals of molecules, so narrow a gap in r²SCAN+rVV10 was typically 25 to 40% narrower than HSE06's, which may itself be too narrow."]}, "run_times": {"this_property": ["Our DFT code, r²SCAN+rVV10 single point with Bader charges (50 atoms, 90 k-points): 40 s on 16 vCPUs (Intel Xeon)."]}}